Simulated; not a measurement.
{"series": "Films of HfMo2 (space group Fd-3m) with diffuse faces", "what_changes": "the face and the current's direction", "about": "These values are gathered from the members' own records, and the series may have further members that aren't given here. A pair of members is compared in the methods that have both. The methods disagree on it if two put it in opposite orders, each by more than any stated margin, and it's otherwise too close to tell if one is within that margin. Signs are counted likewise. A percentage is null where the mean size is within the margin. Agreement between methods doesn't show that they're right.", "quantities": [{"quantity": "the resistivity at 10 nm and 295 K, in µΩ cm", "methods_and_checks": ["Plane-wave PAW DFT, on perfect crystals, each at its functional's own 0 K lattice. Each film or square line is a flawless single crystal at 295 K, with the bulk's bands, and with walls that are assumed to scatter every electron diffusely. Grain boundaries, liners, surface states and confinement are left out, so the narrowest widths only show that model's limit. It's solved in the relaxation-time approximation, in which each state takes the transport time of the nearest patch of the Fermi surface in the bulk's full Boltzmann solution for scattering by phonons. A mean is over 192 evenly spread orientations, as for long grains in series. This model passed its lab check on elemental metals' films. With diffuse faces the main method differed from 16 measured rises in resistivity of thin single-crystal films, of 6 elemental metals and nearly all from one laboratory, by 39% on average (12 too low), where our limit for passing is 50%, and gave about half of the one magnet's. It differed from 12 less certain values by a factor of 1.5 on average. An earlier study of this model missed a stricter limit on more films. Lines are unchecked. No compound has a firm check. The indices count a conventional cell whose a, b and c are 7.55, 7.55 and 7.55 Å."], "members": [{"member": "(001), with the current along [110]", "r²SCAN": 17.9, "PBEsol": 17.5, "RPBE": 18.8, "r²SCAN with spin–orbit coupling": 18.0}, {"member": "(001), with the current at right angles to [110]", "r²SCAN": 17.9, "PBEsol": 17.5, "RPBE": 18.8, "r²SCAN with spin–orbit coupling": 18.0}, {"member": "(110), with the current along [1-10]", "r²SCAN": 17.2, "PBEsol": 16.7, "RPBE": 18.0, "r²SCAN with spin–orbit coupling": 17.4}, {"member": "(110), with the current at right angles to [1-10]", "r²SCAN": 18.8, "PBEsol": 18.4, "RPBE": 19.6, "r²SCAN with spin–orbit coupling": 18.9}, {"member": "(111), with the current along [10-1]", "r²SCAN": 17.0, "PBEsol": 16.5, "RPBE": 17.9, "r²SCAN with spin–orbit coupling": 17.2}, {"member": "(111), with the current at right angles to [10-1]", "r²SCAN": 17.0, "PBEsol": 16.5, "RPBE": 17.9, "r²SCAN with spin–orbit coupling": 17.2}], "agreement": {"margin": 0.2, "all methods": {"on_each_member's_sign": {"agree": 6, "disagree": 0}, "on_each_pair's_order": {"agree": 11, "disagree": 0, "too_close_to_tell": 4}}, "PBEsol against r²SCAN": {"on_each_member's_sign": {"agree": 6, "disagree": 0}, "on_each_pair's_order": {"agree": 11, "disagree": 0, "too_close_to_tell": 4}, "mean_difference": -0.45, "mean_absolute_difference_as_percent_of_the_mean_size": 2.6, "mean_absolute_difference_in_changes_between_members_as_percent_of_their_mean_size": 7.3}, "RPBE against r²SCAN": {"on_each_member's_sign": {"agree": 6, "disagree": 0}, "on_each_pair's_order": {"agree": 11, "disagree": 0, "too_close_to_tell": 4}, "mean_difference": 0.867, "mean_absolute_difference_as_percent_of_the_mean_size": 4.9, "mean_absolute_difference_in_changes_between_members_as_percent_of_their_mean_size": 6.5}, "r²SCAN with spin–orbit coupling against r²SCAN": {"on_each_member's_sign": {"agree": 6, "disagree": 0}, "on_each_pair's_order": {"agree": 11, "disagree": 0, "too_close_to_tell": 4}, "mean_difference": 0.15, "mean_absolute_difference_as_percent_of_the_mean_size": 0.9, "mean_absolute_difference_in_changes_between_members_as_percent_of_their_mean_size": 7.3}}}]}